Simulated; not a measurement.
{"formula": "YbFe2P2", "space_group": "I4/mmm", "property": "electric field gradients and quadrupole couplings", "method": {"name": "r²SCAN", "program": "dft", "known_error": "In our tests on 74 crystals, none a known magnet or with a U, 83 quadrupole couplings lay typically 10% from the measured ones, but small ones can be far off, and in four salts with nearly degenerate d orbitals Fe's Mössbauer splittings were mostly 1.6 to 3 times too large."}, "notes": ["The gradients are for atoms at rest. Vzz is the tensor's principal value of largest size.", "Spin–orbit coupling is left out, which can move the gradients at and beside Yb. In our tests it moved some heavy elements' by next to nothing, and Bi's in Bi₂Se₃ by over half.", "The gradients are those of the magnetic state, whose order, uneven filling of the orbitals or slight distortion can give a site a gradient or an asymmetry that the structure's symmetry forbids. Where it makes a site's atoms differ, the largest is given.", "The remaining notes are on the crystal's structure and ground state.", "r²SCAN binds trivalent Yb too weakly, by about 0.6 eV for each Yb atom beyond its usual error, and divalent YbCl₂ by 0.4, in our tests against measurement. It also puts Yb's filled 4f levels too high, which narrows the gap of a compound of divalent Yb or closes it.", "In square sheets of Fe in tetrahedra, r²SCAN gives moments that are too large, and often a gap. Real crystals with such sheets are mostly metals, with smaller moments or, as in FeSe and LiFeAs, no magnetic order."], "caution": "Some of these results are doubtful; see the notes after them.", "values": {"sites": {"Yb": {"Vzz_1e21_V_per_m2": null}, "Fe": {"Vzz_1e21_V_per_m2": -0.39, "asymmetry": 0.0, "Vzz_axis": "along c"}, "P": {"Vzz_1e21_V_per_m2": 5.41, "asymmetry": 0.0}}}, "structure": {"cell": {"a": 3.79, "c": 9.518}, "sites": [["Yb", "2a", 0, 0, 0], ["Fe", "4d", 0, 0.5, 0.25], ["P", "4e", 0, 0, 0.366]], "relaxed_in": "r²SCAN", "starting_structure": "a calculated one from the Alexandria database"}, "ground_state": {"method": "r²SCAN", "program": "dft", "energy_above_hull_meV_per_atom": 0, "magnetic_order": "antiferromagnetic", "kind_of_order_is_decided_in_this_method": false}, "notes_on_the_results": {"notes": ["In 10²¹ V/m², Vzz comes out as −8.17 (asymmetry 0.00) at Yb. That isn't given as a value, since the f shell may be partly filled, and this calculation can't be relied on for which of its orbitals are filled.", "By Löwdin's projections, Fe's d orbitals hold 7.11 electrons, and dxy + dx²−y² − (dxz + dyz)/2 − dz² is −0.14, with z along the axis of Vzz. These counts move charge from anions to cations, so they compare only between sites with like neighbours, and to about 0.03 electron. A positive imbalance makes Vzz more positive, but uneven p orbitals, which aren't counted, often outweigh it.", "At P, a coarser mesh of k-points may change the gradient by up to a quarter, or by 0.04 × 10²¹ V/m² where it is small.", "The remaining notes are on the crystal's structure and ground state.", "The magnetic order is undecided, since the lowest states are too close to rank with confidence. DFT often gives a metal weak moments that the real one lacks, so this one's may not be real.", "Spin–orbit coupling takes the ground state's density of states at the Fermi level from 0.59 to 0.95 per eV per atom. So large a change may come from a sharp peak, and is then unreliable."]}, "run_times": {"this_property": ["r²SCAN single point with electric field gradients, 2 runs (10 atoms, spin-polarised): 69 s (1,352 k-points) and 3.6 min (2,700 k-points) on 16 vCPUs (Intel Xeon).", "r²SCAN single point (10 atoms, 784 k-points, spin-polarised): 40 s on 16 vCPUs (Intel Xeon).", "Together these used 87 vCPU-minutes."]}}